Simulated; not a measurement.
{"fragment": "SiH3N(CH3)2", "formula": "SiC2H9N", "covered_by": "CO*, 6 in the cell, or 6.2 a nm²", "face": "CsCl-type RuSi(110)", "about": "Part of a network of reactions for the thermal atomic layer deposition of RuSi on itself. The slab was cut from the crystal at rev-vdW-DF2's lattice (a = 2.931 Å), and is 6.3 Å thick, with its lowest 50% of atoms held and Ru and Si outermost. In rev-vdW-DF2 it had the lowest surface energy of 8 endings of 5 low-index faces that aren't polar, each in its smallest cell, at chemical potentials midway between those of the film's equilibria with its two neighbouring solids. In rev-vdW-DF2's tests of this slab with Cl, CO and an adatom, a finer k-mesh than the energies' moved an energy of adsorption by up to 0.03 eV (1.5%), a wider cell (where the site was the same) by 0.02 eV (1.1%), and more held layers by 0.04 eV (2.2%), where the percentages are of those energies' mean size. The film is taken to be this form of the crystal, though it may grow in another, or be amorphous.", "method": "Plane-wave PAW DFT in our DFT code. rev-vdW-DF2 made the structures and vibrations, from starts that learned potentials proposed, and r²SCAN+rVV10, optB88-vdW and RPBE are single points on those structures. optB88-vdW is close kin to rev-vdW-DF2, so their agreement shows little. RPBE has no dispersion, so it binds large fragments too weakly, to the slab and to each other. A star marks what is adsorbed. Energies are electronic, with no zero-point energy unless they say so. PET-MAD ran with D3 dispersion. The slab is Ru32Si32, with its lowest 32 atoms held, in a cell of 0.97 nm² by 25 Å, with a dipole correction. Its k-mesh is 2×2 shifted for structures and 3×3 for energies, which are extrapolated from a Gaussian smearing of 0.2 eV. Each energy had a search for lower electronic states. rev-vdW-DF2's also tested for a magnet, and the other methods have spin only where it found one. In a bond or a structure the slab's atoms are marked (s) and the layer's (l), and z is from the slab's highest atom under the layer alone. Atoms count as bonded within 1.22 times the sum of their covalent radii plus 0.1 Å, and hollows of different stacking aren't told apart. Wavenumbers are with the slab held still, so by the reduced mass the stretch of a bond to one of its atoms is too low, by up to about half where that atom is much the lighter. The layer is held still too, so the stretch of a heavy atom's bond to one of its light atoms can be several times too low. The layer's copies are spectators, and whatever the equation names is added to them. Every structure has that same count, which stay whole on the slab but are arranged anew, and its energy is taken against the layer alone, as its own search arranged it, which needn't be the lowest way. What is added can squeeze the spectators into the rest of a small cell, which can cost more than on a wide face at this coverage. Only a metal atom that is added, bare or in a complex, may bond to spectators, and not if one of its ligands is their like. Any other bond to one counts as another species, and so as another step. Whether such a layer would form, or last at a process's temperature, isn't tested here.", "the_layer_alone_in_rev-vdW-DF2": {"copies_by_their_bonds": {"C to 1 Ru": 6}}, "known_errors": ["Against 9 binding energies of H, O and small molecules on Ru, Rh and Ir, derived from measurements, the mean absolute error was 0.33 eV (29% of the mean size) in rev-vdW-DF2, 0.49 (43%) in r²SCAN+rVV10, 0.33 (29%) in optB88-vdW and 0.29 (25%) in RPBE. In rev-vdW-DF2, all of them were too strong. RPBE's error is mostly that of NH₃ and two alkanes, which it binds too weakly or not at all. In rev-vdW-DF2, 7 differences between them of over 0.2 eV (0.61 on average) were 25% off, and 100% had the right sign. So rev-vdW-DF2 missed our pass mark (0.2 eV and 25%, with differences under 50% off and 85% right in sign). Trends between faces are barely tested. No measured case had a halogen, a precursor or a large ligand, or was on Mo or a compound.", "That check is of clean faces. Among spectators only two values were checked, water's binding among O on Ru and CO's barrier to burning among O on Rh (with 0.44 of a layer, against the measured 0.5), and the mean absolute error was 0.18 eV (20% of the mean size) in rev-vdW-DF2, 0.33 (37%) in r²SCAN+rVV10, 0.18 (21%) in optB88-vdW and 0.27 (30%) in RPBE. These are too few for a pass.", "A lower arrangement may exist. A fragment that is no step's reactant has seldom had such a start.", "Of 161 random states and tops on covered faces, a search twice as long from another seed found one lower by over 0.1 eV for 29 (18%), by 1.12 eV at most, and only a higher one for 25. It found one for 1 of the 2 that had none.", "In 14 random cases with no spin in the narrower cells, VASP's r²SCAN+rVV10 gave the saddles' heights over their two ends within 0.008 eV of this program's on average (1.0% of their mean size), and 0.04 eV at worst."], "search": "The learned potential PET-MAD relaxed 56 starts, and then 32 changes to the lowest. The starts brought the free molecule down onto the layer or into a hole in it, or took its poses from the clean face, so a lower form may lie behind a barrier. Some were set aside, as it broke up (1 start). Another learned potential relaxed the lowest again. DFT relaxed 5 of the proposed structures.", "reaction": "SiH3N(CH3)2(g) → SiH3N(CH3)2*", "its_energy_eV": {"covered": {"rev-vdW-DF2": -1.45, "r²SCAN+rVV10": -1.71, "optB88-vdW": -1.38, "RPBE": 0.36, "range": "2.07 eV, 169% of their mean size (0.33 eV without RPBE)", "signs": "differ, but only by RPBE's"}, "clean": {"rev-vdW-DF2": -2.11, "r²SCAN+rVV10": -2.32, "optB88-vdW": -1.94, "RPBE": -0.89}}, "rise_from_the_clean_face_eV": {"rev-vdW-DF2": 0.66, "r²SCAN+rVV10": 0.61, "optB88-vdW": 0.56, "RPBE": 1.25, "range": "0.69 eV, 90% of their mean size (0.10 eV without RPBE)", "signs": "agree"}, "entrance": "PET-MAD pressed the molecule through the layer onto the slab and lifted it off in several ways, and DFT relaxed only the highest point of the lowest one or two, with the height of its centre held and springs that keep its bonds from stretching far, which can raise it. A point whose layer then moved by over 0.8 Å is passed over, so the easiest way in may be lower. It lay 3.4 Å from the slab, and at -0.32 eV against the free molecule in rev-vdW-DF2. So no clear barrier over the gas was seen, but the potential may hide one further in. The layer moved by up to 0.4 Å in that relaxation, so a point further in may lie higher.", "in_rev-vdW-DF2": {"bonded": "N to 1 Si; Si to 2 Ru and 2 Si; H to 1 Ru (×2)", "bonded_on_the_clean_face": "N to 1 Si; Si to 2 Ru and 1 Si; H to 1 Ru (×2)", "bonds_to_the_slab_Å": {"N5–Si(s)": [2.03], "Si10–Ru(s)": [2.38, 2.42], "Si10–Si(s)": [2.66, 2.9], "H11–Ru(s)": [1.69], "H12–Ru(s)": [1.73]}, "own_bonds_Å": {"C1–N5": 1.49, "N5–C6": 1.49, "N5–Si10": 1.86, "Si10–H11": 1.74, "Si10–H12": 1.71, "Si10–H13": 1.5}, "bader_charge_e": 0.02, "bader_charges_e": {"C1": 0.28, "N5": -1.5, "C6": 0.28, "Si10": 2.15}, "work_function_eV": {"the_layer_alone": 5.67, "with_it": 4.52}, "wavenumbers_cm-1": "99 164 185 205 227 252 259 303 346 365 424 442 521 587 655 749 877 996 1035 1076 1095 1149 1158 1194 1384 1410 1424 1441 1447 1460 1609 1734 2132 2941 2943 3028 3031 3065 3072", "to_the_nearest_spectators_Å": ["H4–O(l) 2.42", "H8–O(l) 2.45", "H11–C(l) 2.58"], "structure_Å": "C1 0.00 0.00 3.35; H2 -0.65 0.40 4.15; H3 -0.60 -0.66 2.71; H4 0.82 -0.57 3.80; N5 0.55 1.13 2.55; C6 1.52 1.89 3.38; H7 0.98 2.38 4.21; H8 2.27 1.20 3.81; H9 2.04 2.64 2.78; Si10 -0.79 2.21 1.85; H11 0.34 3.52 1.62; H12 -1.95 1.00 1.54; H13 -1.53 2.74 3.03; Si(s) 1.00 0.68 0.62; Si(s) -2.47 3.39 -0.18; Ru(s) 0.01 3.41 -0.04; Ru(s) -1.38 0.89 -0.09; O(l) 2.56 -2.02 2.97; O(l) 4.39 0.47 2.82; C(l) 1.78 5.65 1.88"}, "doubts": ["Some of these results are doubtful; see the notes after them."], "notes_on_the_results": {"doubts": ["SiH3N(CH3)2*, with the layer, moves an atom of the slab by about 0.83 Å, so it doesn't simply lie on the face as that was cut.", "In rev-vdW-DF2 1 of 5 starts of SiH3N(CH3)2* didn't stay as they were. The lowest of those became SiH2N(CH3)2* + H*, 0.21 eV above the given state, which may be short-lived.", "On PET-MAD 52 of 112 starts of SiH3N(CH3)2* on the clean face broke up, so it may split as it lands. Its state is only the lowest that stayed whole."]}, "run_times": ["a search for a fragment's layers with the learned potential PET-MAD (92 atoms): 1,372 s on 16 vCPUs (AMD EPYC).", "anneals by molecular dynamics, and relaxations with a learned potential, and not DFT (76 atoms): 104 s on one shared H100.", "relaxations with a learned potential, and not DFT, 2 runs (76 to 89 atoms): 1 to 3 s each on one shared H100.", "rev-vdW-DF2 relaxation of a slab in our DFT code, 10 runs (76 to 89 atoms): 76 to 481 s each on 16 vCPUs (AMD EPYC, Intel Xeon).", "rev-vdW-DF2 single point on a slab in our DFT code, with a search for lower electronic states, 7 runs (76 to 89 atoms): 21 to 244 s each on 16 vCPUs (AMD EPYC, Intel Xeon).", "a search for a fragment's poses with the learned potential PET-MAD (77 atoms): 728 s on 16 vCPUs (AMD EPYC).", "a search for a fragment's poses among spectators with the learned potential PET-MAD (89 atoms): 668 s on 16 vCPUs (AMD EPYC).", "r²SCAN+rVV10 single point on a slab in our DFT code, with a search for lower electronic states, 4 runs (76 to 89 atoms): 108 to 241 s each on 16 vCPUs (AMD EPYC, Intel Xeon).", "optB88-vdW single point on a slab in our DFT code, with a search for lower electronic states, 4 runs (76 to 89 atoms): 35 to 74 s each on 16 vCPUs (AMD EPYC, Intel Xeon).", "RPBE single point on a slab in our DFT code, with a search for lower electronic states, 4 runs (76 to 89 atoms): 37 to 77 s each on 16 vCPUs (AMD EPYC, Intel Xeon).", "rev-vdW-DF2 force constants of an adsorbate by finite differences in our DFT code, 3 runs (89 atoms): 548 to 903 s each on 16 vCPUs (Intel Xeon).", "rev-vdW-DF2 relaxation with a molecule's height held in our DFT code, with the learned potential PET-MAD choosing the steps, 2 runs (89 atoms): 97 to 120 s each on 16 vCPUs (AMD EPYC)."]}